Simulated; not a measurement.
{"step": "Al(CH3)(Cp)* → Al(CH3)* + (Cp)*", "abbreviations": {"Cp": "cyclopentadienyl, C5H5"}, "face": "θ-CuAl₂(001)", "about": "Part of a network of reactions for the thermal atomic layer deposition of CuAl2 on itself. The slab was cut from the crystal at rev-vdW-DF2's lattice (a = 6.044, c = 4.870 Å), and is 7.1 Å thick, with its lowest 55% of atoms held and Al outermost. In rev-vdW-DF2 it had the lowest surface energy of 29 endings of 9 low-index faces that aren't polar, each in its smallest cell, at chemical potentials midway between those of the film's equilibria with its two neighbouring solids. In rev-vdW-DF2's tests of this slab with Cl, CO and an adatom, a finer k-mesh than the energies' moved an energy of adsorption by up to 0.07 eV (5.8%), a wider cell (where the site was the same) by 0.02 eV (1.8%), and more held layers by 0.10 eV (8.0%), where the percentages are of those energies' mean size. The film is taken to be this form of the crystal, though it may grow in another, or be amorphous.", "method": "Plane-wave PAW DFT in our DFT code. rev-vdW-DF2 made the structures and vibrations, from starts that learned potentials proposed, and r²SCAN+rVV10, optB88-vdW and RPBE are single points on those structures. optB88-vdW is close kin to rev-vdW-DF2, so their agreement shows little, and RPBE has no dispersion, so it binds large fragments too weakly. A star marks what is adsorbed. Each fragment is alone in its cell on a clean face, where a film that grows is crowded and rough. Energies are electronic, with no zero-point energy unless they say so. The slab is Al64Cu24, with its lowest 48 atoms held, in a cell of 1.46 nm² by 25 Å, with a dipole correction. Its k-mesh is 3×3 for structures and 3×3 for energies, which are extrapolated from a Gaussian smearing of 0.2 eV. Each energy had a search for lower electronic states. rev-vdW-DF2's also tested for a magnet, and the other methods have spin only where it found one. Wavenumbers are with the slab held still, so by the reduced mass the stretch of a bond to one of its atoms is too low, by up to about half where that atom is much the lighter. Reactants and products are each at their lowest found, and apart, from runs that aren't among those timed here. Atoms count as bonded within 1.22 times the sum of their covalent radii plus 0.1 Å, and hollows of different stacking aren't told apart.", "search": "The learned potential PET-MAD began 32 scans, and refined the lowest, which it also tried at 24 other places. Another learned potential climbed from 32 copies of the lowest tops. DFT tried 2 of the lowest paths, and a lower one may exist. Moves between sites and conformers are taken to be faster than the step. One calculator jumped between all these structures, which is the likely cause of any warning on its trajectory's energy.", "known_errors": ["Against 15 barriers of small molecules on Ru, Rh, Ir and NiAl, derived from measurements (three are those of functionals that match molecular beams, one of them RPBE), the mean absolute error was 0.41 eV (46% of the mean size) in rev-vdW-DF2, 0.50 (55%) in r²SCAN+rVV10, 0.35 (39%) in optB88-vdW and 0.16 (18%) in RPBE. On average rev-vdW-DF2 put the 7 from the gas 0.56 eV (77%) too low, the 5 splittings on the surface 0.29 eV (31%) too low and the 3 recombinations 0.28 eV (22%) too high. In rev-vdW-DF2, 29 differences between them of over 0.2 eV (0.87 on average) were 58% off, and 86% had the right sign. So rev-vdW-DF2 missed our pass mark (0.2 eV and 25%, with differences under 50% off and 85% right in sign). RPBE met it. Trends between faces are barely tested. No measured case had a halogen, a precursor or a large ligand, or was on Mo or a silicide.", "In all 26 whole reactions that were checked against tabulated enthalpies (of metal halides, carbonyls and RuO₄), all four methods put the way from the gaseous precursor to the film too far uphill, by a mean 1.6 to 1.9 eV a molecule (47% to 57% of the mean size). Their spread doesn't show this error, and how it's shared among the steps is unknown.", "A random 162 steps were searched again on PET-MAD alone, about three times as hard and from another seed. In rev-vdW-DF2 its top was over 0.1 eV lower (about 14% of a typical barrier) in 24, and that much higher in 11. Only 10 of the lower ones were converged saddles that lead to the products, and those were at most 0.5 eV lower.", "As a test of the program alone, VASP made r²SCAN+rVV10 single points on the same structures for 1099 steps of smaller fragments without spin. Its barriers differed from our DFT code's by a mean 0.004 eV (0.6% of their mean size), and by at most 0.03."], "outcome": "The top is a saddle that was converged on DFT's forces, with a negative curvature along its mode. DFT relaxations from its two sides gave the structures before and after it. Those could stop at 0.05 eV/Å, so either may be a shelf and no true minimum. The Al–C distance is already 2.66 Å in the minimum before this saddle, as such a bond is stretched in the reactant too.", "top_above_the_reactants_eV": {"rev-vdW-DF2": 0.0, "r²SCAN+rVV10": 0.01, "optB88-vdW": 0.0, "RPBE": -0.01, "range": "0.02 eV, of values near zero (0.01 eV without RPBE)"}, "reaction_energy_eV": {"rev-vdW-DF2": -0.19, "r²SCAN+rVV10": -0.2, "optB88-vdW": -0.08, "RPBE": -0.34, "range": "0.26 eV, 128% of their mean size (0.12 eV without RPBE)", "signs": "agree"}, "rates": {"about": "By transition-state theory, at kT/h over the highest in free energy of the top and the two sides, with no tunnelling, diffusion or count of equivalent paths. Where two fragments meet, a constant is per site, and is to be multiplied by both coverages. The adsorbate's atoms vibrate harmonically on a rigid slab, with imaginary modes and those under 50 cm⁻¹ raised to that, which understates the entropy of what is loosely bound.", "°C": [200, 300, 400], "forward": {"rev-vdW-DF2_zero_point_change_to_the_top_eV": 0.0, "rev-vdW-DF2_prefactor_over_the_top_at_300_°C_per_s": "1.8e+12", "log10_rate_constant_per_s": {"rev-vdW-DF2": [12.3, 12.3, 12.3], "r²SCAN+rVV10": [12.2, 12.2, 12.2], "optB88-vdW": [12.3, 12.3, 12.3], "RPBE": [12.4, 12.4, 12.3], "range": [0.2, 0.2, 0.1], "range_without_RPBE": [0.1, 0.1, 0.1]}}, "backward": {"rev-vdW-DF2_zero_point_change_to_the_top_eV": -0.03, "rev-vdW-DF2_prefactor_over_the_top_at_300_°C_per_s": "2.7e+10", "log10_rate_constant_per_s": {"rev-vdW-DF2": [8.7, 9.0, 9.2], "r²SCAN+rVV10": [8.5, 8.8, 9.0], "optB88-vdW": [10.0, 10.0, 10.0], "RPBE": [7.2, 7.7, 8.1], "range": [2.8, 2.3, 1.9], "range_without_RPBE": [1.5, 1.2, 1.0]}}}, "in_rev-vdW-DF2": {"apart": {"Al(CH3)(Cp)*": "Al to 2 Al; C to 1 Al (×3)", "Al(CH3)*": "Al to 4 Al and 1 Cu", "(Cp)*": "C to 1 Al"}, "along_the_path": {"before": {"eV_against_the_top_on_the_structures_mesh": 0.0, "parting_Al1–C8_Å": 2.66, "bonded": "Al to 2 Al; C to 1 Al (×3)"}, "top": {"eV_against_the_top_on_the_structures_mesh": 0.0, "parting_Al1–C8_Å": 2.89, "bonded": "Al to 3 Al; C to 1 Al (×3)"}, "after": {"eV_against_the_top_on_the_structures_mesh": -0.14, "parting_Al1–C8_Å": 4.5, "bonded": "Al to 4 Al; C to 1 Al (×3)"}}, "at_the_top": {"bonds_to_the_slab_Å": {"Al1–Al(s)": [2.58, 2.59, 3.13], "C6–Al(s)": [2.03], "C12–Al(s)": [2.06], "C14–Al(s)": [2.05]}, "own_bonds_Å": {"Al1–C2": 1.98, "C6–C8": 1.48, "C8–C10": 1.37, "C10–C12": 1.48, "C6–C14": 1.55, "C12–C14": 1.55}, "bader_charge_e": "not given, as its basins were doubtful", "work_function_eV": {"clean": 4.06, "with_it": 4.01}, "largest_move_of_a_slab_atom_Å": 0.67, "wavenumbers_cm-1": "17i 65 84 104 122 152 186 194 198 244 333 361 530 583 600 624 631 691 727 766 844 848 894 899 954 983 989 1027 1070 1131 1164 1205 1227 1304 1395 1401 1476 2813 2927 2953 2958 3004 3008 3077 3097", "structure_Å": "Al1 0.00 0.00 2.17; C2 -0.64 -0.07 4.04; H3 -1.64 0.40 4.10; H4 -0.73 -1.10 4.41; H5 0.02 0.48 4.73; C6 3.91 0.39 2.08; H7 4.58 1.19 2.42; C8 2.77 0.10 2.99; H9 2.26 0.86 3.58; C10 2.50 -1.25 3.01; H11 1.74 -1.73 3.62; C12 3.43 -1.98 2.12; H13 3.74 -2.97 2.49; C14 4.60 -0.99 1.86; H15 5.37 -1.12 2.65; Al(s) -0.30 -1.71 0.25; Al(s) 0.45 1.72 0.30; Al(s) -2.23 0.39 0.00; Al(s) 3.21 0.99 0.27; Al(s) 2.54 -2.39 0.30; Al(s) 5.56 -1.37 0.10"}}, "run_times": ["a search for a fragment's poses with the learned potential PET-MAD (103 atoms): 930 s on 16 vCPUs (Intel Xeon).", "a search for a step's saddles with the learned potential PET-MAD (103 atoms): 1,285 s on 16 vCPUs (Intel Xeon).", "rev-vdW-DF2 search for a saddle and its ends in our DFT code, with the learned potential PET-MAD choosing the steps, 4 runs (103 atoms): 324 to 2,476 s each on 16 vCPUs (AMD EPYC, Intel Xeon).", "rev-vdW-DF2 relaxation of a slab in our DFT code (88 atoms): 45 s on 16 vCPUs (AMD EPYC).", "rev-vdW-DF2 single point on a slab in our DFT code, with a search for lower electronic states, 3 runs (88 to 103 atoms): 29 to 386 s each on 16 vCPUs (AMD EPYC, Intel Xeon).", "r²SCAN+rVV10 single point on a slab in our DFT code, with a search for lower electronic states, 2 runs (88 to 103 atoms): 112 to 228 s each on 16 vCPUs (AMD EPYC, Intel Xeon).", "optB88-vdW single point on a slab in our DFT code, with a search for lower electronic states, 2 runs (88 to 103 atoms): 32 to 49 s each on 16 vCPUs (AMD EPYC).", "RPBE single point on a slab in our DFT code, with a search for lower electronic states, 2 runs (88 to 103 atoms): 34 to 63 s each on 16 vCPUs (AMD EPYC, Intel Xeon).", "searches for saddles and their ends with a learned potential, and not DFT (103 atoms): 28 s on one shared H100.", "rev-vdW-DF2 force constants of an adsorbate by finite differences in our DFT code, 3 runs (103 atoms): 654 to 712 s each on 16 vCPUs (AMD EPYC)."]}